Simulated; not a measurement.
{"formula": "Ba5Nb4O15", "space_group": "P-3m1", "property": "relaxed structure and ground state", "method": {"name": "r²SCAN+D3", "program": "dft", "in_general": "The crystal is relaxed with density functional theory in a plane-wave PAW code, using r²SCAN+D3, with spin. That is r²SCAN, a meta-GGA functional, with the D3(BJ) correction for dispersion forces. DFT starts from a learned potential's guess (PET-MAD or PET-OMat) where that lies near the starting structure, and from the starting structure too where the guess goes far. A few collinear magnetic orders are tried wherever a moment survives, and the relaxation keeps the starting symmetry unless such an order lowers it. All this is at 0 K, for perfectly ordered crystals, without zero-point energy, spin–orbit coupling or a Hubbard U. D3 adds an attraction between pairs of atoms, whose strength goes by their elements and their numbers of neighbours. It is used with Becke–Johnson damping and without its three-body term. D4 has one, but its pair terms differ too, since they depend on charges and have other fitted numbers. In the binding between layers, chains or molecules, that difference outweighed the triples in about half of 38 crystals that we compared. For some elements the pairs' strength can change abruptly with the number of neighbours, which put steps of up to 75 meV per atom in the energies of their measured crystals as we scaled the cells. Such steps turned up with Cr, Mn, Fe, Co, Ni, Ge, Mo, Tc, Ru, Pd, In, Sn, W, Re, Tl and Pb, though seldom with some of them."}, "structure": {"cell": {"a": 5.793, "c": 11.768}, "sites": [["Ba", "1a", 0, 0, 0], ["Ba", "2d", "1/3", "2/3", 0.2088], ["Ba", "2d", "1/3", "2/3", 0.5712], ["Nb", "2c", 0, 0, 0.3175], ["Nb", "2d", "1/3", "2/3", 0.8947], ["O", "3e", 0.5, 0, 0], ["O", "6i", 0.164, 0.836, 0.3877], ["O", "6i", 0.1693, 0.8307, 0.8077]], "relaxed_in": "r²SCAN+D3", "starting_structure": "a measured one from the Crystallography Open Database", "before_relaxation": {"space_group": "P-3m1", "cell": {"a": 5.795, "c": 11.788}, "sites": [["Ba", "1a", 0, 0, 0], ["Ba", "2d", "1/3", "2/3", 0.2086], ["Ba", "2d", "1/3", "2/3", 0.5728], ["Nb", "2c", 0, 0, 0.3187], ["Nb", "2d", "1/3", "2/3", 0.8959], ["O", "3e", 0.5, 0, 0], ["O", "6i", 0.163, 0.837, 0.3858], ["O", "6i", 0.1707, 0.8293, 0.8065]]}}, "values": {"volume_Å3_per_atom": 14.25, "density_g_per_cm3": 6.3, "formation_energy_eV_per_atom": -3.247, "band_gap_eV": 3.21, "least_direct_gap_eV": 3.24, "magnetic_order": "none"}, "measured": ["Measured at 298 K: a = 5.795 Å and c = 11.788 Å (Hojamberdiev et al., Dalton Transactions, 2016; COD 7039788). The relaxed volume is 0.2% smaller. In the measured cell, the relaxed fractional coordinates put every atom within 0.03 Å of its measured place."], "notes_on_the_results": {"notes": ["Relaxed Ba₅Nb₄O₁₅: space group P-3m1, 24 atoms in the primitive cell, 14.25 Å³ per atom, 6.30 g/cm³", "Neighbours: Ba1 and Ba2 have 12 O at 2.71 to 2.97 Å [BaO₁₂ cuboctahedron]. Ba3 has 12 O (3 at 2.75, 6 at 2.94 and 3 at 3.23 Å) [BaO₁₂ anticuboctahedron]. Nb1 has 6 O (3 at 1.84 and 3 at 2.25 Å) [NbO₆ octahedron, uneven bonds, angles 82 to 101°]. Nb2 has 6 O (3 at 1.94 and 3 at 2.08 Å) [NbO₆ octahedron, angles 88 to 95°]. O1 has 2 Nb at 2.08 Å (180° apart) and 4 Ba (2 at 2.90 and 2 at 2.97 Å). O2 has 1 Nb at 1.84 Å and 4 Ba (1 at 2.71, 1 at 2.75 and 2 at 2.94 Å). O3 has 2 Nb at 1.94 and 2.25 Å (171° apart) and 4 Ba (1 at 2.83, 2 at 2.90 and 1 at 3.23 Å). The shortest Ba–Nb distance is 3.56 Å and Ba–Ba 3.74 Å.", "Formation energy: −3.247 eV per atom, from bcc Ba (space group Im-3m), bcc Nb (space group Im-3m) and O₂ molecules.", "Magnetism: no moments survive from a start with parallel spins.", "Band gap (r²SCAN+D3): 3.21 eV, indirect, from A to Γ. At their nearest, the two edges' k-points lie 0.27 Å⁻¹ apart. The least direct gap is 3.24 eV, at Γ."]}, "run_times": {"this_calculation": ["r²SCAN+D3 single point (24 atoms, 36 k-points, spin-polarised): 25 s on 4 vCPUs (AMD EPYC).", "r²SCAN+D3 single point (24 atoms, 196 k-points): 8 s on 16 vCPUs (Intel Xeon).", "r²SCAN+D3 relaxation (24 atoms, 36 k-points, 8 steps): 17 s on 16 vCPUs (AMD EPYC).", "r²SCAN+D3 single point with band energies, 2 runs (24 atoms, 36 k-points): 9 s (bands at 46 k-points) and 9 s (bands at 24 k-points) on 16 vCPUs.", "s-dftd3, D3 dispersion energies at several volumes (24 atoms): 1 s on 4 vCPUs (Intel Xeon).", "Together these used 13 vCPU-minutes."]}}